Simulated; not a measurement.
{"formula": "Ca6Ge2N", "space_group": "Fm-3m", "property": "relaxed structure and formation energy", "method": {"name": "r²SCAN", "program": "dft", "known_error": "On alloys and other crystals with few anions or none in our tests, it missed measured formation enthalpies by 0.05 eV per atom and volumes by 1.5% on average. Its competing phases and elements may have used any of our builds. Put on one zero, their energies agreed within 0.13 meV per atom in nine of ten, but about one magnetic run in fifty ended in another state."}, "notes": ["A learned potential took the relaxation's first steps, and DFT finished it. No distortion of lower symmetry was looked for, except any that an order of spins or orbitals brings, so the crystal may be unstable against one.", "The formation energy is relative to fcc Ca, diamond Ge and N₂ molecules.", "Its gap is called direct or indirect in the zone of the magnetic cell, which is twice as large as the crystal's primitive cell and folds its bands.", "r²SCAN can choose the wrong magnetic order, or give one to a crystal that really has none."], "structure": {"cell": {"a": 9.628}, "sites": [["Ca", "24e", 0.241, 0, 0], ["Ge", "8c", 0.25, 0.25, 0.25], ["N", "4a", 0, 0, 0]], "relaxed_in": "r²SCAN", "before_relaxation": {"source": "a calculated one from the Alexandria database", "space_group": "Fm-3m", "cell": {"a": 9.698}, "sites": [["Ca", "24e", 0.2413, 0, 0], ["Ge", "8c", 0.25, 0.25, 0.25], ["N", "4a", 0, 0, 0]]}}, "values": {"formation_energy_eV_per_atom": -0.756, "energy_above_hull_meV_per_atom": 29, "cohesive_energy_eV_per_atom": 3.54, "band_gap_eV": 0.49, "gap_is_direct": true, "least_direct_gap_eV": 0.49, "density_g_per_cm3": 2.98, "volume_Å3_per_atom": 24.79, "magnetic_order": "antiferromagnetic", "kind_of_order_is_decided_in_this_method": false, "net_moment_μB_per_formula_unit": 0.0, "dimensions_of_bonding": 3, "is_polar": false, "nearest_neighbours_Å": {"Ca–N": 2.32, "Ca–Ge": 3.41}, "neighbours": {"Ca": "1 N at 2.32 Å, 4 Ca at 3.28 Å and 4 Ge at 3.41 Å", "Ge": "12 Ca at 3.41 Å [cuboctahedron]", "N": "6 Ca at 2.32 Å [NCa₆ octahedron]"}, "lowest_mixture_of_other_formulas": [{"formula": "Ca2Ge", "space_group": "Pnma", "share_of_atoms": 0.667, "formation_energy_eV_per_atom": -0.723, "structure_is_from": "the Materials Project"}, {"formula": "Ca2N", "space_group": "R-3m", "share_of_atoms": 0.333, "formation_energy_eV_per_atom": -0.897, "structure_is_from": "the Materials Project"}], "energy_above_that_mixture_meV_per_atom": 25}, "notes_on_the_results": {"notes": ["The hull is built from a list of measured and predicted phases of these elements, in the same method. Most of those were relaxed by a learned potential and then loosely by DFT, which in a few left the potential's cell as it was. Unlike the crystal, the competing phases and elements weren't searched for opposed orders of spins that no one atom holds, which could lower some of them.", "The crystal lies 29 meV per atom above another structure of this formula, one from Alexandria in space group P2_1/c. That structure has a formation energy of −0.785 eV per atom and 26.1 Å³ per atom, and is listed with 18 atoms in its primitive cell. On its own mesh of k-points, that structure's gap is 0.2 eV in r²SCAN (a full calculation may find another magnetic order, and a gap that differs by about 1 eV).", "The magnetic order is undecided, since the lowest states are too close to rank with confidence. Each spin is spread over several atoms or lies between them. The spin density's absolute value adds up to 0.95 μB per formula unit, and the moments within atomic spheres, without their signs, to 0.14. The state that counts as parallel spins has a net moment of 1.00 μB per formula unit."]}, "run_times": {"relaxation_and_ground_state": ["The learned potential PET-MAD, first guess at the structure, which DFT may not use (9 atoms): 11 s on 4 vCPUs (AMD EPYC).", "r²SCAN single point, 6 runs (9 atoms): from 4 s (6×6×6 k-mesh, light settings) to 19 s (6×6×6 k-mesh, spin-polarised, light settings) on 4 vCPUs (Intel Xeon), summing to 62 s.", "r²SCAN single point, 2 runs (18 atoms, 108 k-points, spin-polarised, light settings): 6 to 10 s each on 16 vCPUs.", "r²SCAN relaxation, 2 runs (9 atoms): 3 s (432 k-points, 2 steps) and 5 s (6×6×6 k-mesh, spin-polarised, 4 steps) on 16 vCPUs (AMD EPYC).", "r²SCAN relaxation, 2 runs (9 atoms, 6×6×6 k-mesh, 4 steps): 8 to 15 s each on 4 vCPUs (Intel Xeon).", "r²SCAN single point, 12 runs (spin-polarised): from 5 s (9 atoms, 4×4×4 k-mesh, light settings) to 3.1 min (18 atoms, 512 k-points) on 4 vCPUs (Intel Xeon), summing to 11 min.", "r²SCAN single point with band energies, 2 runs (18 atoms, 256 k-points, spin-polarised): 1.9 min (bands at 3 k-points) and 2.4 min (bands at 35 k-points) on 4 vCPUs (Intel Xeon).", "Together these used 75 vCPU-minutes."]}}